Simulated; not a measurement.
{"formula": "BaRu4B4", "space_group": "P4_2/n", "property": "electric field gradients and quadrupole couplings", "method": {"name": "r²SCAN", "program": "dft", "known_error": "In our tests on 74 crystals, 83 quadrupole couplings of various elements lay typically 10% from the measured ones, and within 25% four times in five, though small ones can be far off."}, "notes": ["The gradients are for atoms at rest. Vzz is the tensor's principal value of largest size. A coupling is the size of eQVzz/h, for the isotope's tabulated quadrupole moment Q (Stone, IAEA, INDC(NDS)-0833, 2021)."], "caution": "Some of these results are doubtful; see the notes after them.", "values": {"sites": {"Ba": {"Vzz_1e21_V_per_m2": 15.3, "asymmetry": 0.0, "isotope": "137Ba", "quadrupole_coupling_size_MHz": 87.2, "highest_NQR_line_MHz": 43.6}, "Ru": {"Vzz_1e21_V_per_m2": 7.94, "asymmetry": 0.8, "isotope": "101Ru", "quadrupole_coupling_size_MHz": 88.3, "highest_NQR_line_MHz": 24.2}, "B": {"Vzz_1e21_V_per_m2": 1.31, "asymmetry": 0.46, "Vzz_axis": "at 89° to its shortest bond (to B)", "isotope": "11B", "quadrupole_coupling_size_MHz": 1.28, "highest_NQR_line_MHz": 0.664}}}, "structure": {"origin_choice": 2, "cell": {"a": 7.696, "c": 3.973}, "sites": [["Ba", "2a", 0.25, 0.25, 0.25], ["Ru", "8g", 0.1058, 0.644, 0.1424], ["B", "8g", 0.0387, 0.9169, 0.1428]], "relaxed_in": "r²SCAN", "starting_structure": "a calculated one from the Alexandria database"}, "ground_state": {"method": "r²SCAN", "program": "dft", "energy_above_hull_meV_per_atom": 74, "magnetic_order": "none"}, "notes_on_the_results": {"notes": ["By Löwdin's projections, B's p orbital along the axis of Vzz holds 0.71 electrons, and the two across it 0.87 each on average. These counts move charge from anions to cations, so they compare only between sites with like neighbours, and to about 0.03 electron. In our tests an imbalance of under 0.2 electron followed the gradient poorly.", "At Ba and Ru, a coarser mesh of k-points may change the gradient by up to a quarter, or by 0.04 × 10²¹ V/m² where it is small."]}, "run_times": {"this_property": ["r²SCAN single point with electric field gradients, 2 runs (18 atoms): 6 s (400 k-points) and 10 s (784 k-points) on 16 vCPUs (AMD EPYC).", "r²SCAN single point (18 atoms, 400 k-points): 11 s on 16 vCPUs (AMD EPYC).", "Together these used 7.2 vCPU-minutes."]}}